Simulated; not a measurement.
{"material": "amorphous In₅₂Si₂₈W₂₀ oxide", "nominal_atomic_percent": {"In": 17.69, "O": 65.99, "Si": 9.52, "W": 6.8}, "how_its_cells_were_made": "The learned potential PET-MAD-S 1.6 cooled 6 melts of about 102 atoms (starting temperature 3500 to 4100 K) at 76 to 91 K/ps, with its pressure corrected to DFT's, to 45% of their starting temperature, and then to 300 K in a few ps. VASP, in r²SCAN+rVV10 without spin, then relaxed each glass's atoms and volume at 0 K. Springs kept the hot anions from pairing. So fast a quench leaves more disorder than a real glass has, and the composition may really crystallise or unmix.", "cells": 5, "density": {"method": "The volume that VASP's r²SCAN+rVV10 gave after the learned potential's quench.", "known_error": "It was 4% from the measured density (root mean square) in 45 oxide glasses and dense films.", "g_per_cm3": 5.6}, "thermal_conductivity": {"method": "Calculated by the harmonic theory of Allen and Feldman, in r²SCAN+rVV10 without spin, by our plane-wave PAW DFT code. That relaxed each cell's atoms again at its volume, to 0.003 eV/Å, and found its force constants by perturbation theory, at 500 eV and Γ. They were interpolated to 4×4×4 wavevectors, with the long-ranged forces of the Born charges. A mode's diffusivity sums its couplings to the others by the heat flux, and we gave that sum's delta function a Gaussian's standard deviation of 1.1 meV, which is four spacings of the lower half of the modes. The modes have Bose–Einstein statistics, and the structure is frozen at every temperature. Anharmonicity, the long free paths of sound waves, any electrons' heat and a film's interfaces are left out.", "known_error": "It usually reads low, and it failed its check on films. For about 55 bulk oxide glasses at room temperature, it gave a median 0.8 of the measured value, and 0.65 to 1.1 for eight in ten. About a quarter of those were measured as diffusivities, which we multiplied by our own heat capacities. For 19 oxide and nitride films the median was 0.8 too, but that range was 0.5 to 1.6, and it predicted the changes between one laboratory's films no better than assuming none. In–Zn and In–Ga–Zn oxides read 0.45 to 0.75, and no oxide of Hf or Zr could be checked. Other temperatures are nearly unchecked, and the cold values can be much lower still, as Si₃N₄'s was at 100 K.", "numerical_tests": "In tests on three to fourteen oxide cells each, other k-points, a higher cutoff or HSE06 moved the value at 300 K by under 2%. Twice the atoms moved Al₂O₃'s by 2%, and SiO₂'s by −1 ± 8%. VASP's force constants, with our own sum, agreed within 3% in two cells.", "cautions": ["Some of these results are doubtful; see the notes after them."], "at_300_k_w_per_m_k": 0.573, "its_standard_error_over_the_cells": 0.008, "by_cell_at_300_k_w_per_m_k": {"1": 0.583, "2": 0.574, "3": 0.563, "4": 0.55, "5": 0.595}, "thermal_diffusivity_at_300_k_mm2_per_s": 0.265, "by_temperature_w_per_m_k": {"100 K": 0.344, "150 K": 0.438, "200 K": 0.5, "250 K": 0.542, "300 K": 0.573, "400 K": 0.613, "500 K": 0.637, "600 K": 0.652}, "notes_on_the_results": {"cautions": ["In cells 1 and 4, some interpolated modes away from Γ are imaginary, and are left out."]}}, "minimum_thermal_conductivity": {"method": "Cahill and Pohl's formula, for comparison, with the speeds of sound from Voigt's averages of VASP's r²SCAN+rVV10 elastic constants. For those a learned potential proposed how the ions follow a strain.", "known_error": "For about 75 oxides and nitrides, the value at 300 K was a median 1.0 times the measured one, and 0.7 to 1.6 for eight in ten. Such cells' Young's moduli average about a fifth under the measured ones, so the speeds are probably a tenth low.", "longitudinal_and_transverse_speeds_km_per_s": [4.14, 2.21], "at_300_k_w_per_m_k": 0.77, "at_high_temperature_w_per_m_k": 0.83}, "thermodynamics": {"method": "Our harmonic sums over the same r²SCAN+rVV10 modes of our DFT code, at constant volume.", "known_error": "They weren't checked against measurements. They leave out anharmonicity, expansion, the glass transition and the configurational entropy.", "heat_capacity_j_per_g_k": {"100 K": 0.173, "150 K": 0.248, "200 K": 0.306, "250 K": 0.351, "300 K": 0.386, "400 K": 0.435, "500 K": 0.465, "600 K": 0.484}, "vibrational_entropy_at_300_k_j_per_k_and_mole_of_atoms": 20.1, "zero_point_energy_mev_per_atom": 76.8}, "vibrations": {"method": "Our sums over the same harmonic r²SCAN+rVV10 modes and Allen–Feldman diffusivities of our DFT code, with the cells pooled. A participation ratio is 1 where all atoms share a mode's energy equally.", "known_error": "They weren't checked against measurements. In four cells of various glasses, VASP's wavenumbers agreed within about 5 cm⁻¹ (root mean square). So small a cell describes the lowest band poorly, and overstates a localised mode's participation ratio.", "columns": ["per cent of the modes", "their mean diffusivity in mm²/s", "per cent of the conductivity at 300 K", "their mean participation ratio at Γ", "per cent of the infrared intensity at Γ, by the Born charges of every cell"], "by_wavenumber_per_cm": {"0 to 100": [11.7, 0.484, 29.6, 0.25, 0.9], "100 to 200": [18.1, 0.334, 30.6, 0.34, 4.1], "200 to 300": [14.2, 0.228, 15.3, 0.36, 7.3], "300 to 400": [13.2, 0.194, 10.8, 0.31, 8.9], "400 to 500": [11.4, 0.161, 6.7, 0.24, 10.7], "500 to 600": [8.1, 0.123, 3.1, 0.15, 9.7], "600 to 700": [4.2, 0.082, 0.9, 0.09, 7.0], "700 to 800": [3.7, 0.114, 0.8, 0.09, 10.5], "800 to 900": [5.6, 0.144, 1.2, 0.12, 16.8], "900 to 1000": [5.3, 0.116, 0.7, 0.11, 11.1], "1000 to 1100": [3.4, 0.092, 0.3, 0.06, 9.1], "1100 to 1200": [1.0, 0.095, 0.1, 0.03, 3.6], "1200 to 1300": [0.1, 0.024, 0.0, 0.02, 0.4]}}, "dielectric_response": {"method": "Perturbation theory in r²SCAN+rVV10 by our DFT code, on a shifted 2×2×2 mesh, with the ions' part from the harmonic modes at Γ. One soft mode can dominate that part in a cell, so these are medians over every cell.", "known_error": "These weren't themselves checked against measurements. In 356 oxide cells both constants were a median 2% above those of a method in VASP, whose static constant erred by about 25% against measured oxides. That one was 1.6 to 1.8 times too high for five of nine films with much La or Zr, and only 0.4 to 0.6 of the four highest measured constants, those of Nb₂O₅, SrTa₂O₆, LaLuO₃ and a bismuth borate.", "electronic_dielectric_constant": 3.53, "static_dielectric_constant": 11.1, "mean_born_charges_e": {"In": 3.39, "O": -1.89, "Si": 3.36, "W": 4.94}}, "notes_on_the_results": {"remarks": ["One melt gave no relaxation. The relaxation stalled."]}, "run_times": ["r²SCAN+rVV10 relaxation, perturbation theory with a field and Allen–Feldman sums in our DFT code, 5 runs (100 to 103 atoms): 543 to 685 s each on 16 vCPUs (AMD EPYC)."]}